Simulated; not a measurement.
{"formula": "WNi5Pt6", "space_group": "Immm", "property": "plasma frequency and Fermi velocity", "method": {"name": "r²SCAN", "program": "The DFT code and BoltzTraP2 26.3.1", "known_error": "In our tests on 28 metals, its plasma frequencies missed the measured ones by 13% in the median and were mostly too high, most of all in the magnets Fe and FeSn, at 1.7 and 2.6 times the measured."}, "notes": ["BoltzTraP2 interpolated the bands from 4246 irreducible k-points. The sums over the Fermi surface are at 300 K, without spin–orbit coupling. The plasma frequency is Drude's, unscreened. All electrons are taken to have one mean free path λ, which isn't calculated. Correlations that make electrons heavier are left out.", "These are the figures of the magnetic order that is given, and can change much with that order.", "The remaining notes are on the crystal's structure and ground state.", "r²SCAN can give a metal moments that are too large, or that the real one lacks, and can choose the wrong order."], "structure": {"cell": {"a": 3.829, "b": 7.291, "c": 11.562}, "sites": [["W", "2a", 0, 0, 0], ["Ni", "2d", 0.5, 0, 0.5], ["Ni", "4i", 0, 0, 0.3319], ["Ni", "4j", 0.5, 0, 0.1584], ["Pt", "4h", 0, 0.2442, 0.5], ["Pt", "8l", 0, 0.2521, 0.1681]], "relaxed_in": "r²SCAN", "starting_structure": "a calculated one from the Alexandria database"}, "values": {"plasma_frequency_eV": 3.45, "rms_fermi_velocity_1e5_m_per_s": 2.98, "resistivity_times_mean_free_path_1e-16_ohm_m2": 14.4, "lowest_plasma_frequency_eV": 2.76, "highest_plasma_frequency_eV": 3.9, "resistivity_times_mean_free_path_along_best_axis_1e-16_ohm_m2": 11.4, "resistivity_times_mean_free_path_along_worst_axis_1e-16_ohm_m2": 22.4, "spin_polarisation_of_current_percent": 11}, "ground_state": {"method": "r²SCAN", "program": "dft", "energy_above_hull_meV_per_atom": 0, "magnetic_order": "ferrimagnetic"}, "notes_on_the_results": {"notes": ["The plasma frequency is 3.90 eV along a, 3.58 along b and 2.76 along c, with a root mean square of 3.45.", "The resistivity times λ is 11.4 × 10⁻¹⁶ Ω m² along a, 13.0 along b and 22.4 along c, with a harmonic mean of 14.4.", "The mean plasma frequency is 2.57 eV for the majority spin and 2.29 eV for the minority spin, which add in squares. In these sums the two spins have 0.25 and 0.44 states per eV and atom, with root-mean-square velocities of 3.70 and 2.48 × 10⁵ m/s. With one relaxation time, the current's spin polarisation is 11%, in favour of the majority spin."]}, "run_times": {"this_property": ["r²SCAN single point with band energies, 23 runs (12 atoms, 540 k-points, spin-polarised): from 30 s (bands at 78 k-points) to 67 s (bands at 386 k-points) on 16 vCPUs (AMD EPYC), summing to 19 min.", "BoltzTraP2, band interpolation and Boltzmann transport, 4 runs (12 atoms, 18 bands): from 7 s (78 irreducible k-points) to 19 s (1,513 irreducible k-points) on 4 vCPUs (AMD EPYC), summing to 42 s.", "BoltzTraP2, band interpolation and Boltzmann transport (12 atoms, 19 bands, 4,246 irreducible k-points): 1.7 min on 32 vCPUs (AMD EPYC).", "Together these used 6.1 vCPU-hours."]}}